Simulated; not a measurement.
{"formula": "Cu2MgSiSe3S", "space_group": "Cm", "property": "point defect", "of": {"defect": "Li on Mg's site"}, "method": {"name": "r²SCAN supercell at one k-point, searched from several starting structures in PBEsol, corrected for its size, and set against HSE06's band edges", "program": "VASP 6.6.1, with our DFT code for the band edges and the permittivity, and pydefect 0.10.1 for the correction", "known_error": "Twenty-four acceptors' levels were 0.26 eV from measured ones on average, and mostly too deep; formation energies were 0.5 eV off for Schottky and Frenkel pairs, nearly all in halides, and a like calculation of neutral oxygen vacancies was 0.8 eV off."}, "notes": ["Charges from +1 to −1 were calculated, in a supercell of 48 atoms whose images lie 10.3 Å apart. There, at one mean-value k-point, away from Γ, VASP relaxed eight defect structures with PBEsol, and then, with r²SCAN, the best at each charge that the defect held. A relaxation stops, often at its first step in the second functional, once it is predicted to gain under 4 meV more in the first or 8 meV in the second, and that gain is counted. One that runs out of steps may have up to 50 meV left. The size correction (after Kumagai and Oba) uses a static permittivity of 8.8 to 9.1 by axis.", "Only the nearest neighbours are listed, so longer bonds may be left out.", "The remaining notes are on the crystal's structure and ground state.", "r²SCAN puts Cu's and Ag's filled d levels too high, so such a compound's gap is typically 0.6 to 1.1 eV too narrow, and can close."], "structure": {"cell": {"a": 7.922, "b": 7.937, "c": 6.629, "beta": 126.18}, "sites": [["Cu", "4b", 0, 0.2359, 0], ["Mg", "2a", 0.4812, 0, 0.4739], ["Si", "2a", 0.9988, 0, 0.4828], ["Se", "2a", 0.6395, 0, 0.2252], ["Se", "4b", 0.1235, 0.2298, 0.7423], ["S", "2a", 0.0955, 0, 0.2384]], "relaxed_in": "r²SCAN", "starting_structure": "a calculated one from the Open Quantum Materials Database"}, "values": {"host_band_gap_eV": 2.22, "stable_charges": [0, -1], "transition_levels": [{"charges": "0/-1", "above_valence_band_eV": 0.14, "below_conduction_band_eV": 2.08, "kind": "shallow acceptor"}], "formation_energy_with_fermi_level_at_valence_band_top_eV": {"0": 0.7, "-1": 0.84}, "formation_energy_with_fermi_level_in_mid_gap_eV": -0.27, "growth_for_these_energies": {"favours_the_defect": "most", "chemical_potentials_from_elements_at_0_K_eV": {"Li": -1.94, "Mg": -2.36}, "in_equilibrium_with": ["the phases into which the crystal would decompose, in its place", "elemental Cu", "solid Cu₃SiSe₄ from OQMD", "solid Mg₂SiSe₄ from the Materials Project", "solid Li₂MgSiSe₄ from Alexandria"]}}, "ground_state": {"method": "r²SCAN", "program": "our DFT code", "energy_above_hull_meV_per_atom": 20, "magnetic_order": "none"}, "notes_on_the_results": {"notes": ["Aligned by the mean electrostatic potential, HSE06's valence-band top lies 0.67 eV below r²SCAN's, and its conduction-band bottom 0.09 eV above r²SCAN's, whose gap is 1.46 eV with the supercell's settings. Unless it is said below, a deep level stays put while those edges move, so its depth changes by that edge's shift.", "The level (0/−1) is shallow: no deeper state of its hole was found by a search that began in PBEsol, and a hydrogen-like model with a calculated band mass of 0.85 free-electron masses binds it by roughly 0.14 eV.", "At a charge of −1, it has 1 S at 2.44 Å and 3 Se at 2.54 Å, where Mg had 1 S at 2.48 Å and 3 Se at 2.59 Å.", "These energies put the crystal 20 meV per atom above its competing phases of other formulas, which is within the functional's error, so it is taken as level with them, which narrows the chemical potentials' range or fixes them.", "With the Fermi level less than 1.38 eV below the conduction-band bottom its energy is below zero, so it would form until it had pushed the Fermi level back."]}, "run_times": {"this_property": ["Our DFT code, r²SCAN single point (8 atoms, 60 k-points): 13 s on 4 vCPUs (AMD EPYC).", "Our DFT code, HSE06 single point with band energies (8 atoms, 100 k-points, bands at 3 k-points): 94 s on 16 vCPUs (AMD EPYC).", "Our DFT code, r²SCAN single point with band energies (8 atoms, 5×5×5 k-mesh, bands at 4 k-points): 16 s on 4 vCPUs (AMD EPYC).", "Our DFT code, r²SCAN DFPT Γ-point phonons, permittivity and Born charges with their ground state (8 atoms, 128 k-points, further k-points of its own for the field's response): 67 s on 16 vCPUs (AMD EPYC).", "pydefect, finite-size charge corrections, 7 runs: 2 s each on 4 vCPUs (AMD EPYC), summing to 14 s.", "Its runs, timed or not, include those on the perfect crystal, and any on an element, but not those behind its hull of competing phases."]}}